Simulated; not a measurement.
{"formula": "Th2Al2C3", "space_group": "Pnnm", "property": "relaxed structure and formation energy", "method": {"name": "r²SCAN", "program": "our DFT code", "known_error": "On alloys and other crystals with few anions or none in our tests, it missed measured formation enthalpies by 0.05 eV per atom and volumes by 1.5% on average. Its competing phases and elements may have used one too. Put on one zero, their energies agreed within 0.13 meV per atom in nine of ten, but about one magnetic run in fifty ended in another state."}, "notes": ["A learned potential took the relaxation's first steps, and DFT finished it. No distortion of lower symmetry was looked for, except any that an order of spins or orbitals brings, so the crystal may be unstable against one.", "The values with spin–orbit coupling rest on a further run, with no atom moved. All the others leave it out. In our tests on ThN and ThTe, the coupling raised the formation energy by 0.01 eV per atom in our DFT code, but by 0.06 and 0.03 in VASP.", "The hull is built from a list of measured and predicted phases of these elements, in the same method. Most of those were relaxed by a learned potential and then loosely by DFT, which in a few left the potential's cell as it was.", "In our tests the cohesive energies of Th to Cm missed by up to 1 eV per atom.", "A label such as C1 counts that element's sites, in the structure's order.", "The formation energy is relative to fcc Th, fcc Al and graphite.", "Our list of phases has no other structure of this formula, so none was compared.", "Thorium has no stable isotope, so this crystal is radioactive."], "caution": "Some of these results are doubtful; see the notes after them.", "structure": {"cell": {"a": 5.435, "b": 11.592, "c": 3.51}, "sites": [["Th", "4g", 0.3242, 0.3506, 0], ["Al", "4g", 0.3144, 0.0851, 0], ["C", "2a", 0, 0, 0], ["C", "4g", 0.1682, 0.6878, 0]], "relaxed_in": "r²SCAN", "before_relaxation": {"source": "a calculated one from the Materials Project", "space_group": "Pnnm", "cell": {"a": 5.434, "b": 11.589, "c": 3.508}, "sites": [["Th", "4g", 0.3232, 0.3508, 0], ["Al", "4g", 0.3138, 0.0853, 0], ["C", "2a", 0, 0, 0], ["C", "4g", 0.1691, 0.6877, 0]]}}, "values": {"formation_energy_eV_per_atom": -0.457, "energy_above_hull_meV_per_atom": 0, "cohesive_energy_eV_per_atom": 6.44, "band_gap_eV": 0.0, "states_at_fermi_level_per_eV_per_atom": 0.06, "unenhanced_sommerfeld_coefficient_mJ_per_K2_per_mol_of_atoms": 0.14, "density_g_per_cm3": 8.32, "volume_Å3_per_atom": 15.79, "magnetic_order": "none", "formation_energy_with_spin_orbit_eV_per_atom": -0.458, "band_gap_with_spin_orbit_eV": 0.0, "states_at_fermi_level_with_spin_orbit_per_eV_per_atom": 0.06, "dimensions_of_bonding": 3, "is_polar": false, "nearest_neighbours_Å": {"Al–C": 1.97, "Th–C": 2.58}, "neighbours": {"Th": "6 C at 2.58 to 2.79 Å, 7 Al at 3.08 to 3.36 Å and 2 Th at 3.51 Å [ThC₆ octahedron, angles 75 to 118°]", "Al": "3 C (1 at 1.97 and 2 at 2.12 Å), 1 Al at 2.82 Å and 7 Th at 3.08 to 3.36 Å", "C1": "2 Al at 1.97 Å (180° apart) and 4 Th at 2.64 Å", "C2": "2 Al at 2.12 Å (111° apart) and 4 Th (2 at 2.58, 1 at 2.71 and 1 at 2.79 Å)"}, "lowest_mixture_of_other_formulas": [{"formula": "Th2AlC2", "space_group": "I4/mmm", "share_of_atoms": 0.571, "formation_energy_eV_per_atom": -0.471, "structure_is_from": "Alexandria"}, {"formula": "ThAl4C4", "space_group": "I4/m", "share_of_atoms": 0.386, "formation_energy_eV_per_atom": -0.335, "structure_is_from": "the Materials Project"}, {"formula": "ThC2", "space_group": "C2/c", "share_of_atoms": 0.043, "formation_energy_eV_per_atom": -0.393, "structure_is_from": "the Materials Project"}], "energy_above_that_mixture_meV_per_atom": -42}, "notes_on_the_results": {"notes": ["The states at the Fermi level are averaged over about 0.1 eV. Its bands overlap so little that this average may be what gives it most of them, so they and the Sommerfeld coefficient are only rough.", "The relaxed crystal is itself among the listed phases, one from the Materials Project, and the Materials Project or the COD lists a sample in its space group.", "No moments survive from a start with parallel spins.", "Any gap is under 0.05 eV, as the valence and conduction bands touch or nearly do.", "With spin–orbit coupling it has no gap, as the valence and conduction bands overlap by at least 0.03 eV. Without it there is none, as they overlap by at least 0.02 eV. The two overlaps come from different k-points, so a change in them needn't all be the coupling's.", "Its bands, in r²SCAN, touch or overlap only slightly, and that functional can close a real gap."]}, "run_times": {"relaxation_and_ground_state": ["Our DFT code, r²SCAN single point, 2 runs (14 atoms): 10 s (160 k-points, light settings) and 16 s (48 k-points, spin-polarised) on 4 vCPUs (AMD EPYC).", "Our DFT code, r²SCAN single point, 2 runs (14 atoms): 10 s (160 k-points, spin-polarised, light settings) and 11 s (420 k-points) on 16 vCPUs (AMD EPYC).", "Our DFT code, r²SCAN relaxation (14 atoms, 210 k-points, 6 steps): 11 s on 16 vCPUs (AMD EPYC).", "Our DFT code, r²SCAN single point with band energies, 2 runs (14 atoms, 216 k-points): 10 s (bands at 203 k-points) and 23 s (bands at 608 k-points) on 16 vCPUs (AMD EPYC).", "Our DFT code, r²SCAN single point with band energies, 2 runs (14 atoms, 216 k-points): 17 s (bands at 21 k-points) and 18 s (bands at 10 k-points) on 4 vCPUs (AMD EPYC).", "Our DFT code, r²SCAN single point with density of states (14 atoms, 96 k-points, 768-point k-mesh for the density of states): 8 s on 16 vCPUs (AMD EPYC).", "Our DFT code, r²SCAN+SOC single point with density of states (14 atoms, 96 k-points, 768-point k-mesh for the density of states): 31 s on 16 vCPUs (AMD EPYC).", "Our DFT code, r²SCAN+SOC single point with band energies (14 atoms, 96 k-points, bands at 15 k-points): 12 s on 16 vCPUs (AMD EPYC).", "Together these used 35 vCPU-minutes."]}}